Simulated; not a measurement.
{"reaction": "Co(hfac)3 → Co(hfac)2 + hfac", "what": "Loss of hfac from tris(hexafluoroacetylacetonato)cobalt as a radical, in the gas", "ligands": {"hfac": "hexafluoroacetylacetonato"}, "about": "Each species is calculated as one uncharged molecule in vacuum, in its lowest form found, whatever its form in a real solid, liquid or vapour. Molecules are chosen to fill series, and some have never been made.", "series": ["Loss of hfac from M(hfac)3 as a radical, in the gas", "Loss of X from CoX3 as a radical, in the gas"], "method": {"program": "The DFT code, in Gaussian basis sets, with all electrons and scalar relativity (X2C).", "structures": "Shapes, conformers and spins were searched with the learned potential OrbMol-v2. The lowest few of each spin were then relaxed in PBE0-D3(BJ), which also gave the harmonic vibrations. That used x2c-TZVPPall on C and H, and the energies' basis on other atoms.", "energies": "Single points on those structures, each with a search for lower electronic states, in x2c-TZVPPall (quadruple zeta from K on) with added diffuse functions, and with no counterpoise correction. Open shells are unrestricted, and so is a singlet where that lowers it. Each species has the spin that is lowest in ωB97M-V, which is the main method. ωB97M(2) is a double hybrid. Its second-order term can fail badly for a partly filled d shell, above all in the first row.", "thermal_terms": "An ideal gas at 1 bar, of rigid rotors with PBE0-D3(BJ)'s unscaled harmonic vibrations. The entropy of modes under about 100 cm⁻¹ is damped by Grimme's formula. Only one conformer counts, so entropies and free energies of floppy molecules are rough. All the methods share these terms, and the spin–orbit shift.", "charges_and_bond_orders": "Intrinsic charges and spin populations come from the DFT code's own form of intrinsic atomic orbitals, and bond orders are Wiberg–Mayer indices in similar orbitals.", "spin_orbit_coupling": "Only degenerate radicals' first-order lowering is counted, from their PBE0 orbitals, or for a free atom from the DFT code's built-in PBE atom."}, "check_against_measurements": "This reaction counts as unchecked, as the check had too few cases like it. On 30 measured transition metals' bond enthalpies (nearly all to F, Cl or methyl, and none of them to Zr or Hf), ωB97M-V is off by a mean of 18 kJ/mol (4.8%), and passes the marks that were set beforehand.", "check_of_the_search": "Of 139 random reactions that were searched again, with 2.5 times the effort and other random starts, 0 of 263 species and 2 of 32 saddles came out over 4 kJ/mol lower. The largest fall in a barrier was 41 kJ/mol (13%). The reaction enthalpies moved by a mean of 0.1 kJ/mol (0.04%). That leaves out 1 whose repeat hadn't ended.", "doubts": ["Some of these results are doubtful; see the notes after them."], "products_less_reactants": {"enthalpy_at_298_K_kJ_per_mol": {"ωB97M-V": 193.9, "PBE0-D3(BJ)": 171.7, "r²SCAN-D4": 270.3, "ωB97M(2)": 273.7}, "agreement": "The 4 values agree on its sign. They span 102 kJ/mol, or 53% of ωB97M-V's.", "its_parts_kJ_per_mol": {"ωB97M-V electronic energy": 209.5, "spin–orbit shift": 0.0, "PBE0-D3(BJ) zero-point energy": -20.0, "heating to 298 K": 4.4}, "PBE0-D3(BJ)_entropy_at_298_K_J_per_mol_K": 272, "ωB97M-V_Gibbs_energy_at_1_bar_kJ_per_mol": {"298 K": 113, "500 K": 56, "700 K": 0}, "D3(BJ)_dispersion's_part_of_PBE0's_value_kJ_per_mol": 28.4}, "the_broken_bond_in_PBE0-D3(BJ)": {"ligand": "hfac", "binds": "by 2 of its 2 possible donor atoms", "distances_Å": {"Co–O": [1.871, 1.871]}, "sum_of_those_bonds'_orders": 0.8, "ligand's_intrinsic_charge_e": -0.45, "ligand's_Bader_charge_e": -0.53, "electronic_energy_to_part_the_unrelaxed_fragments_kJ_per_mol": 313, "their_relaxation_afterwards_kJ_per_mol": {"the rest": -90, "the ligand": -36}}, "ceilings_on_the_rate": {"method": "A rough ceiling, as no path was searched: the equilibrium constant, times the rate at which the two products would rejoin if every collision of hard spheres 5 Å across did so, and at most kT/h. A barrier to rejoining, a change of spin or the need to line up makes the real rate lower, perhaps by powers of ten. It's the forward rate alone, in the high-pressure limit, so a small molecule at a reactor's pressure can be far slower, and a surface far faster. The rates aren't checked against measurements, and an error of 10 kJ/mol changes one 8-fold at 300 °C. The methods share their entropies, whose error can be tenfold too, and isn't in the spread.", "200 °C": {"log10_of_the_rate_per_s": {"ωB97M-V": 2.5, "PBE0-D3(BJ)": 4.9, "r²SCAN-D4": -6.0, "ωB97M(2)": -6.3}, "spread_across_methods_in_powers_of_ten": 11.3, "in_ωB97M-V": {"set_by": "the products' parting", "ΔH_kJ_per_mol": 194, "log10_of_the_prefactor_of_exp(−ΔH/RT)_per_s": 23.9}}, "300 °C": {"log10_of_the_rate_per_s": {"ωB97M-V": 6.2, "PBE0-D3(BJ)": 8.2, "r²SCAN-D4": -0.7, "ωB97M(2)": -1.0}, "spread_across_methods_in_powers_of_ten": 9.3, "in_ωB97M-V": {"set_by": "the products' parting", "ΔH_kJ_per_mol": 193, "log10_of_the_prefactor_of_exp(−ΔH/RT)_per_s": 23.8}}, "400 °C": {"log10_of_the_rate_per_s": {"ωB97M-V": 8.8, "PBE0-D3(BJ)": 10.6, "r²SCAN-D4": 2.9, "ωB97M(2)": 2.7}, "spread_across_methods_in_powers_of_ten": 7.9, "in_ωB97M-V": {"set_by": "the products' parting", "ΔH_kJ_per_mol": 192, "log10_of_the_prefactor_of_exp(−ΔH/RT)_per_s": 23.8}}}, "species": [{"species": "Co(hfac)3", "name": "tris(hexafluoroacetylacetonato)cobalt", "formula": "C15H3CoF18O6", "spin": "singlet", "spins_tried": ["singlet", "triplet", "quintet"], "starts_relaxed": {"by the learned potential": 46, "by DFT, until clearly higher": 6}, "in_PBE0-D3(BJ)": {"bonds_to_the_centre": [{"ligand": "hfac", "count": 3, "binds": "by 2 of its 2 possible donor atoms", "distances_Å": {"Co–O": [1.871, 1.871]}, "sum_of_those_bonds'_orders": 0.8, "ligand's_intrinsic_charge_e": -0.45}], "angles_degrees": {"O–Co–O": [88, 89, 96, 175]}, "centre's_charge_e": {"intrinsic": 1.35, "Bader": 1.58}, "dipole_moment_D": 0.02, "highest_filled_level_eV": -8.31, "orbital_gap_eV": 5.01, "zero_point_energy_kJ_per_mol": 542.5, "entropy_at_298_K_J_per_mol_K": 911, "strongest_harmonic_infrared_bands_[cm⁻¹,km/mol]": [[1210, 1111], [1236, 493], [1246, 1529], [1277, 1521], [1697, 1195]], "atoms_Å": "Co 0.000 0.000 0.000; F 1.110 -0.582 4.363; C 0.288 0.430 4.108; F 0.619 1.446 4.902; F -0.952 0.054 4.411; C 0.366 0.811 2.621; O 0.042 -0.135 1.866; C 0.763 2.093 2.268; C 0.839 2.466 0.934; C 1.294 3.890 0.576; F 1.589 4.608 1.658; F 2.377 3.838 -0.195; F 0.332 4.520 -0.091; O 0.580 1.777 -0.080; H 1.016 2.803 3.036; F -1.207 -4.185 -1.198; C -1.745 -3.753 -0.060; F -3.006 -4.180 -0.009; F -1.080 -4.298 0.953; C -1.651 -2.221 0.012; O -0.469 -1.810 -0.052; C -2.814 -1.474 0.131; C -2.761 -0.089 0.187; C -4.067 0.710 0.328; F -4.032 1.435 1.444; F -5.135 -0.083 0.383; F -4.212 1.533 -0.705; O -1.750 0.650 0.140; H -3.766 -1.973 0.179; F 4.594 -1.344 -1.897; C 3.899 -1.155 -0.777; F 3.915 -2.288 -0.081; F 4.512 -0.213 -0.063; C 2.449 -0.733 -1.061; O 1.794 -0.534 -0.012; C 2.021 -0.615 -2.375; C 0.719 -0.231 -2.663; C 0.276 -0.115 -4.129; F 1.253 -0.436 -4.974; F -0.108 1.130 -4.392; F -0.752 -0.929 -4.355; O -0.200 0.052 -1.860; H 2.705 -0.824 -3.179"}}, {"species": "Co(hfac)2", "name": "bis(hexafluoroacetylacetonato)cobalt", "formula": "C10H2CoF12O4", "spin": "quartet", "⟨S²⟩_in_ωB97M-V": 3.759, "spins_tried": ["doublet", "quartet"], "electronic_energies_of_other_low_spins_over_this_one_kJ_per_mol": {"doublet": {"ωB97M-V": 41.3, "PBE0-D3(BJ)": 51.2, "r²SCAN-D4": 17.7, "ωB97M(2)": 10.3}}, "starts_relaxed": {"by the learned potential": 66, "by DFT, until clearly higher": 6}, "in_PBE0-D3(BJ)": {"bonds_to_the_centre": [{"ligand": "hfac", "count": 2, "binds": "by 2 of its 2 possible donor atoms", "distances_Å": {"Co–O": [1.933, 1.933]}, "sum_of_those_bonds'_orders": 0.6, "ligand's_intrinsic_charge_e": -0.69}], "angles_degrees": {"O–Co–O": [95, 117]}, "centre's_charge_e": {"intrinsic": 1.38, "Bader": 1.43}, "centre's_intrinsic_spin_population": 2.73, "dipole_moment_D": 0.0, "highest_filled_level_eV": -8.22, "orbital_gap_eV": 5.05, "zero_point_energy_kJ_per_mol": 355.4, "entropy_at_298_K_J_per_mol_K": 722, "strongest_harmonic_infrared_bands_[cm⁻¹,km/mol]": [[1205, 840], [1243, 1015], [1282, 927], [1523, 620], [1682, 802]], "atoms_Å": "Co 0.000 0.000 0.000; F 2.528 -2.671 -3.693; C 2.523 -2.365 -2.396; F 2.446 -3.499 -1.704; F 3.682 -1.776 -2.107; C 1.357 -1.439 -2.014; O 1.340 -1.144 -0.793; C 0.471 -1.032 -3.008; C -0.611 -0.196 -2.749; C -1.537 0.199 -3.911; F -2.781 -0.199 -3.654; F -1.160 -0.342 -5.069; F -1.542 1.522 -4.055; O -0.958 0.306 -1.651; H 0.629 -1.378 -4.016; F -1.436 -2.151 3.801; C -1.935 -0.930 3.618; F -3.177 -1.052 3.152; F -1.995 -0.326 4.803; C -1.072 -0.159 2.607; O -1.008 -0.719 1.484; C -0.470 1.030 3.009; C 0.327 1.790 2.158; C 0.949 3.091 2.691; F 2.276 3.024 2.610; F 0.624 3.328 3.961; F 0.536 4.123 1.959; O 0.625 1.557 0.960; H -0.628 1.375 4.017"}}, {"species": "hfac", "name": "the neutral radical of the hexafluoroacetylacetonato ligand", "formula": "C5HF6O2", "smiles": "[O]C(=CC(=O)C(F)(F)F)C(F)(F)F", "spin": "doublet", "⟨S²⟩_in_ωB97M-V": 0.775}], "notes_on_the_results": {"doubts": ["Without the double hybrid the functionals' values of the reaction energy still span 99 kJ/mol, and no CCSD(T) decides between them."]}, "run_times": ["search over shapes, conformers and spins, with the learned potential OrbMol-v2, 3 runs (14 to 43 atoms): 67 to 678 s each on 4 vCPUs (AMD EPYC).", "PBE0-D3(BJ) relaxations and vibrations, in the DFT code (43 atoms): 4,989 s on 32 vCPUs (AMD EPYC).", "single points in four functionals, with PBE0's charges and bond orders, in the DFT code (43 atoms): 1,714 s on 32 vCPUs (AMD EPYC).", "PBE0-D3(BJ) relaxations and vibrations, in the DFT code (29 atoms): 16,664 s on 16 vCPUs (AMD EPYC).", "single points in four functionals, with PBE0's charges and bond orders, in the DFT code, 2 runs (29 atoms): 1,227 to 1,543 s each on 16 vCPUs (AMD EPYC).", "PBE0-D3(BJ) relaxations and vibrations, in the DFT code (14 atoms): 222 s on 8 vCPUs (AMD EPYC).", "single points in four functionals, with PBE0's charges and bond orders, in the DFT code (14 atoms): 73 s on 8 vCPUs (AMD EPYC).", "PBE0-D3(BJ) single points of the two unrelaxed fragments, in the DFT code (29 atoms): 109 s on 16 vCPUs (AMD EPYC)."]}